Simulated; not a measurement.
{"formula": "K4U3MoO12", "space_group": "I4/mmm", "property": "Bader charges", "method": {"name": "r²SCAN+U (U = 1 eV on uranium and 2.7 eV on Mo), with Bader's analysis of the density", "program": "our DFT code", "known_error": "In our tests on over 100 crystals, our DFT code's and VASP's mean charges of an element differed by 0.01 e in the median, and by about 0.3 e at most, in perchlorates, where our DFT code's match a calculation with all the electrons."}, "notes": ["Sites are numbered by element in the order of the structure's list, and are given only where an element's atoms differ by 0.05 e or more.", "A Bader charge is not an oxidation state: in a salt it's usually smaller, and in an alloy it also counts how the atoms share the space.", "Our own script averages the atoms' charges, and gives any maximum of the density on a bond between two like atoms of a non-metal or metalloid to those atoms.", "The values leave out spin–orbit coupling.", "The remaining notes are on the crystal's structure and ground state.", "The ground state's moments on uranium are the spins alone, without the orbital moments that spin–orbit coupling brings. The real moments on uranium, and their order, may be quite different, or they may vanish.", "The gap in r²SCAN+U may be too narrow, but a U on Mo or W can also open a gap in a crystal that is really a metal.", "r²SCAN+U can choose the wrong magnetic order, or give one to a crystal that really has none.", "With a U, an order of the d orbitals can distort a crystal far more than it really does."], "caution": "The crystal's structure or ground state is in some doubt; see the notes after the results.", "structure": {"cell": {"a": 8.465, "c": 8.477}, "sites": [["K", "8f", 0.25, 0.25, 0.25], ["U", "2a", 0, 0, 0], ["U", "4c", 0, 0.5, 0], ["Mo", "2b", 0, 0, 0.5], ["O", "4d", 0, 0.5, 0.25], ["O", "4e", 0, 0, 0.2445], ["O", "8i", 0.2568, 0, 0], ["O", "8j", 0.2421, 0.5, 0]], "relaxed_in": "r²SCAN+U (U = 1 eV on uranium and 2.7 eV on Mo)", "starting_structure": "a calculated one from the Alexandria database"}, "values": {"mean_charges_e": {"K": 0.85, "U": 2.94, "Mo": 2.04, "O": -1.19}, "charges_of_unlike_sites_e": {"U1": 2.81, "U2": 3.01, "O1": -1.18, "O2": -1.23, "O3": -1.19, "O4": -1.18}, "mean_basin_volumes_Å3": {"K": 17.8, "U": 14.3, "Mo": 13.2, "O": 14.7}}, "ground_state": {"method": "r²SCAN+U", "program": "our DFT code", "energy_above_hull_meV_per_atom": 76, "magnetic_order": "ferromagnetic", "kind_of_order_is_decided_in_this_method": false}, "notes_on_the_results": {"notes": ["The remaining notes are on the crystal's structure and ground state.", "The crystal's relaxation began in space group Im-3m with 20 atoms in the primitive cell, and didn't keep that symmetry.", "The magnetic order is undecided, since the lowest states are too close to rank with confidence."]}, "run_times": {"this_property": ["Our DFT code, r²SCAN+U single point with Bader charges (20 atoms, 192 k-points, spin-polarised): 43 s on 16 vCPUs (Intel Xeon)."]}}